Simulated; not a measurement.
{"material": "amorphous CaMgSi₂O₆", "defect": "Cr in place of Mg", "method": "These results are calculated by density functional theory, in the hybrid HSE06 unless a key names another functional. The film is modelled by 6 periodic cells, with no surface, which were chosen from 8 for a low energy, a wide gap and few dangling bonds. First the learned potential PET-MAD-S 1.6 quenched them from the melt at about 70 K/ps, with springs to keep hot anions from pairing. r²SCAN then aged each by keeping whichever of over 100 local disturbances lowered it, and r²SCAN+rVV10 relaxed it to zero stress. Plain r²SCAN then relaxed its atoms once more. Each site is a random Mg atom of a cell. The film only relaxes about the defect, and isn't melted or annealed with it, so an impurity that was there during growth may be bonded otherwise. Our plane-wave PAW DFT code relaxed each charge at fixed volume and spin, first in r²SCAN (500 eV) from distorted starts and from the neighbouring charges' structures, and then in HSE06 (450 eV) from the best of those, at the k-point (¼, ¼, ¼), with Γ too for the band edges. Spin–orbit coupling and zero-point motion are left out. Charged cells have Kumagai and Oba's correction, and vertical levels that of Gake et al., both in our own code, with the film's dielectric constants from perturbation theory in r²SCAN, at Γ in one to three of its cells.", "known_error": "In our tests, mostly on vacancies, H and main-group guests in oxides and nitrides, a site's thermodynamic level in HSE06 moved by 0.05 eV in VASP at the same structures (root mean square), by 0.2 in a cell four times as large, and by 0.2 with 60% more starts, which moved a mean of six sites by 0.1. Most hardly moved, and a few by 1 eV or more. Those starts moved HSE06's vertical levels by 0.4 eV, and formation energies in both HSE06 and r²SCAN by 0.2, apart from two sites in Si₃N₄. Where we compared them, HSE06's gaps of such cells lay from about 1.5 eV under measured ones (SiO₂ and AlN) to about 1 over (Nb₂O₅), so whether a level near an edge is in a real film's gap isn't settled.", "check_against_measurements": "In HSE06, eleven vertical levels in amorphous oxides were 0.9 eV from measured absorption, photoemission and detrapping energies (root mean square), which misses our bar of 0.6, though an absorption also has the attraction that these leave out. The error in a change was 1.2 eV, against 2.1 for predicting none. HSE06's thermodynamic levels in two silicate glasses failed against redox potentials in melts: under 80% of pairs were in order, and changes were worse than predicting none. A melt compensates each charge and these cells don't, and the errors follow the defect's charge, by about 1 eV for each unit.", "warnings": ["Some of these results are doubtful; see the notes after them."], "definitions": "A level is the Fermi level at which two relaxed charges are equal in energy, whatever barrier lies between them. A vertical level keeps the atoms of its first charge, and has no attraction between electron and hole. Each method's edges are its own highest filled and lowest empty levels of the same cell with nothing added. They can be tail states, and they and the film's own traps can lie on the miscoordinated atoms that a fast quench leaves. U is the level at which a charge gains an electron less that at which it loses one. It is given only at sites where every carrier is on or beside the defect, and the spin on the Cr changes in both steps with no bond between anions made or broken, so its mean needn't be the difference of the mean levels. A carrier counts as spread if under about half of it lies in a sphere of 15 atoms' volume. So small a cell can't hold a shallow, hydrogen-like state. A state with no unpaired electron is spin-restricted. Each method has its own state of each charge, which is the lowest that it found, except that one with a spread carrier has to be 0.7 eV lower to count, and one with a carrier trapped elsewhere 0.5 eV. Charges that weren't tried can be lower, as the film itself can trap further carriers. A bond is any contact within 0.45 Å of the covalent radii's sum that no third atom bridges at over 80°. Formation energies have the Fermi level at the method's own valence edge, and exchange atoms with bcc Cr and hcp Mg. They leave out what the glass itself gained, where undoing the defect shows a gain. If the Cr held all the change, its formal valence would be the charge plus 2. An atom's spin or share is that in its Voronoi cell.", "charges_tried": ["+3", "+2", "+1", "0", "−1"], "charges_left_out_as_too_large_for_the_cell": ["+4"], "site": "5 of 6", "place_angstrom": [3.55, 5.01, 6.88], "bonds_of_the_Mg_that_was_there_in_r2scan": "O at 1.93, O at 1.97, O at 2.04, O at 2.04 Å", "the_host_cells_atoms_by_number_of_bonds_in_r2scan": {"Ca": {"4": 1, "5": 4, "6": 5, "7": 1}, "Mg": {"4": 6, "5": 5}, "O": {"2": 14, "3": 38, "4": 14}, "Si": {"4": 22}}, "structure_before_relaxing_made_from_the_r2scan_host": {"lattice_angstrom": [[11.967, 0.106, -0.115], [0.1, 10.914, -0.026], [-0.113, -0.025, 11.559]], "positions_angstrom": {"Ca1": [10.68, 0.84, 4.93], "Ca2": [10.38, 6.93, 8.04], "Ca3": [8.0, 7.11, 5.11], "Ca4": [2.6, 7.71, 8.1], "Ca5": [9.74, 2.95, 8.78], "Ca6": [11.93, 10.57, 9.43], "Ca7": [3.13, 4.91, -0.51], "Ca8": [3.09, 10.17, 3.63], "Ca9": [3.44, 1.02, 0.13], "Ca10": [1.26, 2.29, 2.52], "Ca11": [7.05, 3.71, 0.13], "Mg12": [3.2, 10.95, 8.51], "Mg13": [5.97, 0.46, 1.92], "Mg14": [1.78, 2.19, 5.85], "Mg15": [9.65, 5.8, 11.18], "Mg16": [6.1, 4.9, 3.66], "Mg17": [6.27, 10.12, 4.86], "Mg18": [2.05, 7.21, 5.06], "Mg19": [8.3, 3.96, 5.83], "Mg20": [7.77, 0.55, 7.59], "Mg21": [0.62, 7.29, 11.26], "O22": [2.12, 6.47, 0.74], "O23": [6.1, 7.98, 6.57], "O24": [10.55, 4.26, 2.96], "O25": [1.49, 3.61, 9.68], "O26": [10.66, 9.17, 8.33], "O27": [1.07, 6.66, 6.7], "O28": [7.31, 2.41, 7.1], "O29": [11.46, 9.52, 5.84], "O30": [1.91, 4.2, 6.29], "O31": [4.59, 0.1, 9.98], "O32": [2.9, 1.54, 4.2], "O33": [6.42, 5.84, 8.71], "O34": [1.98, 8.71, 2.14], "O35": [8.31, 2.87, 2.39], "O36": [10.97, 4.6, 10.25], "O37": [9.15, 8.69, 1.79], "O38": [3.12, 3.25, 1.27], "O39": [11.46, 5.18, 5.25], "O40": [9.89, 3.03, 5.29], "O41": [0.36, 2.76, 4.46], "O42": [8.95, 1.5, 0.33], "O43": [0.95, 6.22, 9.69], "O44": [8.2, 5.08, 3.82], "O45": [7.08, 10.7, 11.12], "O46": [5.89, 6.64, 4.38], "O47": [4.18, 9.32, 7.85], "O48": [6.55, 9.13, 1.92], "O49": [1.08, 9.21, 11.2], "O50": [11.73, 1.9, 8.66], "O51": [10.8, 7.52, 0.08], "O52": [6.33, 10.57, 6.73], "O53": [4.3, 7.61, 1.7], "O54": [8.78, 5.07, 1.12], "O55": [9.37, 8.07, 6.44], "O56": [4.69, 8.96, 4.64], "O57": [5.39, 0.65, 3.81], "O58": [2.53, 6.46, 3.4], "O59": [1.98, 9.09, 5.3], "O60": [5.54, 4.67, 1.69], "O61": [5.01, 3.85, 7.72], "O62": [3.73, 5.74, 8.77], "O63": [2.35, 1.84, 7.76], "O64": [3.76, 6.78, 6.05], "O65": [5.07, 4.19, 10.42], "O66": [8.1, 4.1, 9.81], "O67": [4.42, 10.3, 1.46], "O68": [1.59, 0.3, 1.57], "O69": [5.44, 2.1, 1.11], "O70": [6.6, 9.35, 8.93], "O71": [1.49, 9.81, 7.85], "O72": [7.96, 0.22, 2.34], "O73": [9.69, 9.98, 11.12], "O74": [11.76, 4.79, 7.79], "O75": [4.74, 3.21, 3.48], "O76": [10.44, 1.24, 2.68], "O77": [5.33, 8.7, 11.15], "O78": [1.85, 0.92, 10.04], "O79": [4.78, 2.12, 5.92], "O80": [8.83, 6.58, 9.59], "O81": [9.38, 10.84, 6.54], "O82": [0.83, 0.53, 5.78], "O83": [6.37, 4.15, 5.5], "O84": [8.7, 5.12, 7.4], "O85": [11.53, 9.66, 1.51], "O86": [8.68, 0.86, 9.35], "O87": [7.88, 9.22, 4.13], "Si88": [1.13, 9.75, 1.18], "Si89": [5.02, 7.55, 5.34], "Si90": [1.34, 2.06, 9.0], "Si91": [8.97, 4.41, 2.56], "Si92": [5.87, 9.97, 10.25], "Si93": [5.93, 3.07, 6.6], "Si94": [0.62, 5.13, 6.54], "Si95": [7.99, 5.42, 8.86], "Si96": [8.51, 0.27, 10.81], "Si97": [5.75, 9.29, 7.52], "Si98": [1.03, 9.93, 6.27], "Si99": [5.13, 4.92, 9.01], "Si100": [0.3, 4.76, 9.48], "Si101": [9.05, 1.46, 1.98], "Si102": [7.99, 9.47, 2.58], "Si103": [4.65, 3.35, 1.82], "Si104": [5.11, 8.87, 1.17], "Si105": [4.47, 1.86, 4.36], "Si106": [11.04, 3.81, 4.46], "Si107": [10.33, 8.93, 0.7], "Si108": [10.13, 9.44, 6.83], "Si109": [2.72, 7.21, 2.03], "Cr110": [3.55, 5.01, 6.88]}}, "gap_in_hse06_ev": 5.66, "gap_in_r2scan_ev": 4.55, "levels": [{"charges": "+3/+2", "above_valence_edge_in_hse06_ev": -0.07, "below_conduction_edge_in_hse06_ev": 5.73, "above_valence_edge_in_r2scan_ev": -0.72, "notes_on_hse06": ["Here it lies below the valence edge, so charge +3 is at best metastable.", "Here a carrier lies mainly on the film's atoms beyond the defect's first neighbours at charge +3, in a trap that the film has anyway or that the defect made."]}, {"charges": "+2/+1", "above_valence_edge_in_hse06_ev": 0.98, "below_conduction_edge_in_hse06_ev": 4.68, "above_valence_edge_in_r2scan_ev": 0.49}, {"charges": "+1/0", "above_valence_edge_in_hse06_ev": 2.3, "below_conduction_edge_in_hse06_ev": 3.36, "above_valence_edge_in_r2scan_ev": 1.77}, {"charges": "0/−1", "above_valence_edge_in_hse06_ev": 4.84, "below_conduction_edge_in_hse06_ev": 0.82, "above_valence_edge_in_r2scan_ev": 3.89}], "vertical_levels": [{"from_charge": "+2", "to_charge": "+1", "above_valence_edge_in_hse06_ev": 2.85, "below_conduction_edge_in_hse06_ev": 2.81}, {"from_charge": "+1", "to_charge": "0", "above_valence_edge_in_hse06_ev": 4.46, "below_conduction_edge_in_hse06_ev": 1.2}, {"from_charge": "0", "to_charge": "+1", "above_valence_edge_in_hse06_ev": 0.52, "below_conduction_edge_in_hse06_ev": 5.14}, {"from_charge": "0", "to_charge": "−1", "above_valence_edge_in_hse06_ev": 6.27, "below_conduction_edge_in_hse06_ev": -0.61, "notes_on_hse06": ["Here it lies within the conduction band."]}, {"from_charge": "−1", "to_charge": "0", "above_valence_edge_in_hse06_ev": 3.23, "below_conduction_edge_in_hse06_ev": 2.43}], "u_by_charge_in_hse06_ev": {"+1": 1.32, "0": 2.54}, "states_in_hse06": [{"charge": "+3", "unpaired_electrons": 1, "carriers": "some trapped elsewhere in the film", "formation_energy_in_r2scan_ev": 1.38, "correction_included_in_hse06_ev": 1.93, "bonds_of_the_added_Cr": "O at 1.75, O at 1.76, O at 1.81, O at 1.82, O at 2.40 Å", "atoms_with_most_spin": [{"atom": "Cr110", "spin": 1.88}, {"atom": "O63", "spin": -0.52, "from_the_added_atom_angstrom": 3.9, "bonds": "Si at 1.68, Mg at 2.03, Mg at 2.37 Å"}, {"atom": "O82", "spin": -0.43, "from_the_added_atom_angstrom": 5.3, "bonds": "Si at 1.65, Mg at 1.95, Ca at 2.41 Å"}], "other_minima": [{"uncorrected_energy_over_this_in_hse06_ev": 0.01, "unpaired_electrons": 3}], "unpaired_electrons_tried_in_either_method": [1, 3], "starts": {"HSE06": 5, "r²SCAN": 19}, "largest_force_ev_per_angstrom": 0.036, "relaxed_positions_of_atoms_that_moved_over_0.15_angstrom": {"Ca2": [10.05, 6.88, 8.13], "Ca3": [8.41, 7.16, 4.59], "Ca4": [2.62, 7.72, 8.46], "Ca5": [9.72, 2.93, 9.19], "Ca6": [11.85, 10.42, 9.46], "Ca7": [2.92, 4.79, -0.2], "Ca8": [3.26, 10.13, 3.47], "Ca10": [1.0, 2.1, 2.43], "Ca11": [6.81, 3.93, 0.29], "Mg14": [1.87, 2.24, 5.66], "Mg15": [9.48, 5.82, 11.25], "Mg16": [5.9, 4.97, 3.67], "Mg18": [2.25, 7.55, 5.07], "Mg21": [0.58, 7.17, 11.35], "O22": [2.01, 6.39, 0.94], "O23": [6.23, 8.06, 6.64], "O24": [10.45, 4.35, 3.09], "O27": [1.59, 6.6, 6.68], "O28": [7.06, 2.53, 6.57], "O29": [11.54, 9.65, 5.83], "O30": [2.14, 4.24, 6.13], "O32": [2.84, 1.42, 4.08], "O33": [6.29, 5.43, 8.57], "O35": [8.35, 2.8, 2.25], "O36": [10.96, 4.83, 10.13], "O38": [2.96, 3.14, 1.43], "O39": [11.67, 5.26, 5.21], "O40": [10.01, 3.12, 5.42], "O42": [9.18, 1.41, 0.23], "O43": [1.23, 6.14, 9.81], "O44": [7.98, 4.73, 3.99], "O46": [6.21, 6.65, 4.46], "O49": [1.14, 9.06, 11.15], "O50": [11.59, 1.77, 8.87], "O54": [8.64, 5.19, 1.33], "O55": [9.53, 7.96, 6.23], "O56": [4.86, 8.96, 4.6], "O58": [2.69, 6.6, 3.53], "O59": [2.06, 9.42, 5.29], "O60": [5.23, 4.74, 1.81], "O61": [5.05, 3.07, 8.28], "O62": [3.74, 5.38, 8.29], "O63": [2.04, 1.83, 7.65], "O64": [3.98, 6.87, 5.94], "O65": [4.8, 4.39, 10.55], "O66": [8.0, 4.04, 10.07], "O68": [1.59, 0.24, 1.41], "O73": [9.6, 9.88, 10.98], "O74": [11.99, 4.93, 7.73], "O79": [4.48, 1.94, 5.96], "O80": [8.52, 6.52, 9.67], "O82": [0.78, 0.73, 6.25], "O83": [5.1, 4.41, 6.06], "O84": [8.72, 4.85, 7.63], "O85": [11.5, 9.66, 1.33], "Si89": [5.33, 7.63, 5.33], "Si90": [1.18, 1.99, 9.07], "Si91": [8.87, 4.32, 2.66], "Si93": [5.52, 2.93, 6.74], "Si94": [0.81, 5.21, 6.48], "Si95": [7.86, 5.23, 8.97], "Si98": [1.08, 10.02, 6.4], "Si99": [5.03, 4.54, 9.0], "Si101": [9.16, 1.43, 1.88], "Si103": [4.49, 3.33, 1.95], "Cr110": [3.59, 5.27, 6.55]}}, {"charge": "+2", "unpaired_electrons": 2, "carriers": "on or beside the defect", "lowest_of_the_charges_tried_at_fermi_levels": "below 0.98 eV", "formation_energy_in_r2scan_ev": 0.65, "correction_included_in_hse06_ev": 0.92, "bonds_of_the_added_Cr": "O at 1.75, O at 1.77, O at 1.81, O at 1.82, O at 2.38 Å", "atoms_with_most_spin": [{"atom": "Cr110", "spin": 1.89}], "other_minima": [{"uncorrected_energy_over_this_in_hse06_ev": 0.7, "unpaired_electrons": 4, "carriers": "some trapped elsewhere in the film"}], "unpaired_electrons_tried_in_either_method": [0, 2, 4], "starts": {"HSE06": 3, "r²SCAN": 21}, "largest_force_ev_per_angstrom": 0.024, "relaxed_positions_of_atoms_that_moved_over_0.15_angstrom": {"Ca2": [10.11, 6.85, 8.2], "Ca3": [8.41, 7.15, 4.63], "Ca4": [2.57, 7.83, 8.37], "Ca5": [9.78, 2.94, 9.16], "Ca7": [2.95, 4.77, -0.21], "Ca8": [3.23, 10.1, 3.51], "Ca10": [1.08, 2.09, 2.54], "Ca11": [6.84, 3.92, 0.32], "Mg15": [9.51, 5.81, 11.28], "Mg16": [5.91, 4.95, 3.73], "Mg18": [2.18, 7.4, 5.02], "Mg19": [8.38, 3.89, 5.97], "O22": [2.04, 6.41, 0.86], "O24": [10.46, 4.36, 3.12], "O25": [1.43, 3.56, 9.81], "O27": [1.6, 6.54, 6.7], "O28": [7.12, 2.52, 6.58], "O30": [2.16, 4.21, 6.14], "O32": [2.87, 1.39, 4.14], "O33": [6.33, 5.43, 8.59], "O35": [8.36, 2.81, 2.27], "O36": [10.97, 4.85, 10.14], "O38": [3.0, 3.14, 1.45], "O39": [11.65, 5.27, 5.26], "O40": [10.03, 3.09, 5.42], "O42": [9.18, 1.43, 0.23], "O43": [1.2, 6.19, 9.75], "O44": [7.99, 4.73, 4.02], "O46": [6.23, 6.65, 4.49], "O50": [11.66, 1.86, 8.79], "O54": [8.66, 5.2, 1.36], "O55": [9.42, 7.9, 6.35], "O56": [4.88, 8.94, 4.59], "O58": [2.68, 6.53, 3.45], "O59": [2.05, 9.24, 5.25], "O60": [5.27, 4.73, 1.85], "O61": [5.15, 3.06, 8.31], "O62": [3.78, 5.36, 8.31], "O64": [3.96, 6.82, 5.89], "O65": [4.84, 4.39, 10.56], "O66": [8.04, 4.02, 10.1], "O73": [9.59, 9.88, 10.99], "O74": [12.01, 4.84, 7.76], "O75": [4.74, 3.16, 3.64], "O79": [4.57, 1.9, 5.99], "O80": [8.54, 6.51, 9.7], "O81": [9.36, 10.69, 6.49], "O82": [0.68, 0.56, 5.86], "O83": [5.13, 4.39, 6.08], "O84": [8.76, 4.82, 7.67], "O85": [11.5, 9.67, 1.34], "Si89": [5.31, 7.61, 5.35], "Si91": [8.89, 4.32, 2.69], "Si93": [5.57, 2.92, 6.76], "Si94": [0.83, 5.15, 6.51], "Si95": [7.89, 5.22, 9.01], "Si99": [5.07, 4.54, 9.02], "Si101": [9.18, 1.44, 1.88], "Si103": [4.52, 3.32, 1.98], "Si108": [10.15, 9.29, 6.76], "Cr110": [3.58, 5.23, 6.57]}}, {"charge": "+1", "unpaired_electrons": 3, "carriers": "on or beside the defect", "lowest_of_the_charges_tried_at_fermi_levels": "above 0.98 eV and below 2.30 eV", "formation_energy_in_r2scan_ev": 1.14, "correction_included_in_hse06_ev": 0.27, "bonds_of_the_added_Cr": "O at 1.86, O at 1.88, O at 1.90, O at 2.00 Å", "atoms_with_most_spin": [{"atom": "Cr110", "spin": 2.8}], "unpaired_electrons_tried_in_either_method": [1, 3], "starts": {"HSE06": 2, "r²SCAN": 11}, "largest_force_ev_per_angstrom": 0.02, "relaxed_positions_of_atoms_that_moved_over_0.15_angstrom": {"Ca2": [10.24, 6.86, 8.15], "Ca3": [8.13, 7.17, 4.9], "Ca5": [9.78, 2.96, 9.07], "Ca7": [2.98, 4.82, -0.28], "Ca10": [1.1, 2.17, 2.52], "Ca11": [6.87, 3.91, 0.27], "Mg16": [5.95, 4.9, 3.77], "O24": [10.46, 4.33, 3.08], "O28": [7.29, 2.4, 6.66], "O30": [2.04, 4.35, 6.2], "O33": [6.36, 5.59, 8.65], "O36": [11.0, 4.79, 10.22], "O38": [3.01, 3.18, 1.41], "O42": [9.09, 1.45, 0.27], "O43": [1.2, 6.18, 9.76], "O44": [8.02, 4.81, 4.01], "O54": [8.67, 5.18, 1.32], "O60": [5.35, 4.72, 1.83], "O61": [5.26, 3.2, 8.22], "O62": [3.8, 5.39, 8.27], "O65": [4.88, 4.4, 10.53], "O66": [8.07, 4.07, 10.04], "O74": [11.92, 4.86, 7.8], "O79": [4.67, 2.03, 5.99], "O80": [8.67, 6.54, 9.67], "O82": [0.69, 0.57, 5.85], "O83": [5.65, 4.4, 5.93], "O84": [8.74, 4.89, 7.6], "Si91": [8.88, 4.36, 2.67], "Si93": [5.79, 2.96, 6.72], "Si95": [7.93, 5.29, 8.98], "Si99": [5.09, 4.65, 8.99], "Si103": [4.54, 3.34, 1.95], "Cr110": [3.8, 4.99, 6.45]}}, {"charge": "0", "unpaired_electrons": 4, "carriers": "on or beside the defect", "lowest_of_the_charges_tried_at_fermi_levels": "above 2.30 eV and below 4.84 eV", "formation_energy_in_r2scan_ev": 2.91, "bonds_of_the_added_Cr": "O at 1.99, O at 2.01, O at 2.02, O at 2.18 Å", "atoms_with_most_spin": [{"atom": "Cr110", "spin": 3.72}], "other_minima": [{"uncorrected_energy_over_this_in_hse06_ev": 0.28, "unpaired_electrons": 4}], "unpaired_electrons_tried_in_either_method": [0, 2, 4], "starts": {"HSE06": 2, "r²SCAN": 16}, "largest_force_ev_per_angstrom": 0.021, "relaxed_positions_of_atoms_that_moved_over_0.15_angstrom": {"O61": [5.01, 3.72, 7.85], "O62": [3.88, 5.82, 8.74], "O84": [8.82, 4.96, 7.51]}}, {"charge": "−1", "unpaired_electrons": 5, "carriers": "on or beside the defect", "lowest_of_the_charges_tried_at_fermi_levels": "above 4.84 eV", "formation_energy_in_r2scan_ev": 6.79, "correction_included_in_hse06_ev": 0.18, "bonds_of_the_added_Cr": "O at 2.06, O at 2.10, O at 2.34 Å", "atoms_with_most_spin": [{"atom": "Cr110", "spin": 4.52}], "unpaired_electrons_tried_in_either_method": [1, 3, 5], "starts": {"HSE06": 1, "r²SCAN": 15}, "largest_force_ev_per_angstrom": 0.031, "relaxed_positions_of_atoms_that_moved_over_0.15_angstrom": {"Ca4": [2.7, 7.58, 8.03], "O30": [1.72, 4.04, 6.36], "O61": [5.08, 3.77, 7.85], "O62": [3.79, 5.82, 8.95], "O64": [3.75, 6.96, 6.02], "Cr110": [3.58, 4.92, 6.47]}}], "notes_on_the_results": {"warnings": ["HSE06 often shares a hole between two O in silica, as at five of our six sites of Al there, where spin resonance finds it on one."]}}